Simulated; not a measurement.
{"formula": "Ba2Au3Ge", "space_group": "Pmm2", "property": "relaxed structure and formation energy", "method": {"name": "r²SCAN", "program": "dft", "known_error": "On alloys and other crystals with few anions or none in our tests, it missed measured formation enthalpies by 0.05 eV per atom and volumes by 1.5% on average. Its competing phases and elements may have used any of our builds. Put on one zero, their energies agreed within 0.13 meV per atom in nine of ten, but about one magnetic run in fifty ended in another state."}, "notes": ["A learned potential took the relaxation's first steps, and DFT finished it. No distortion of lower symmetry was looked for, except any that an order of spins or orbitals brings, so the crystal may be unstable against one.", "The values with spin–orbit coupling rest on a further run, with no atom moved. All the others leave it out.", "The hull is built from a list of measured and predicted phases of these elements, in the same method. Most of those were relaxed by a learned potential and then loosely by DFT, which in a few left the potential's cell as it was.", "In our tests the cohesive energies of 22 transition metals missed by 0.4 eV per atom on average, and a compound carries its elements' errors in proportion.", "The states at the Fermi level are averaged over about 0.1 eV.", "A label such as Ba1 counts that element's sites, in the structure's order.", "The formation energy is relative to bcc Ba, fcc Au and diamond Ge.", "Our list of phases has no other structure of this formula, so none was compared."], "values": {"formation_energy_eV_per_atom": -0.742, "energy_above_hull_meV_per_atom": 46, "cohesive_energy_eV_per_atom": 3.78, "band_gap_eV": 0.0, "states_at_fermi_level_per_eV_per_atom": 0.49, "unenhanced_sommerfeld_coefficient_mJ_per_K2_per_mol_of_atoms": 1.14, "density_g_per_cm3": 9.21, "volume_Å3_per_atom": 28.19, "magnetic_order": "none", "formation_energy_with_spin_orbit_eV_per_atom": -0.74, "band_gap_with_spin_orbit_eV": 0.0, "states_at_fermi_level_with_spin_orbit_per_eV_per_atom": 0.5, "dimensions_of_bonding": 3, "is_polar": true, "nearest_neighbours_Å": {"Au–Ge": 2.56, "Au–Au": 2.84, "Ba–Au": 3.39, "Ba–Ge": 3.43}, "neighbours": {"Ba1": "8 Au (2 at 3.39, 4 at 3.41 and 2 at 3.49 Å) and 4 Ge at 3.58 Å", "Ba2": "2 Ge at 3.43 Å and 10 Au (4 at 3.47, 4 at 3.60 and 2 at 3.62 Å)", "Au1": "3 Au (2 at 2.84 and 1 at 2.86 Å) and 6 Ba (4 at 3.47 and 2 at 3.49 Å)", "Au2": "2 Ge at 2.56 Å (133° apart), 1 Au at 2.86 Å and 6 Ba (2 at 3.39 and 4 at 3.60 Å)", "Au3": "1 Ge at 2.64 Å, 2 Au at 2.84 Å and 6 Ba (4 at 3.41 and 2 at 3.62 Å)", "Ge": "3 Au (2 at 2.56 and 1 at 2.64 Å) and 6 Ba (2 at 3.43 and 4 at 3.58 Å)"}, "lowest_mixture_of_other_formulas": [{"formula": "BaAu2", "space_group": "P6/mmm", "share_of_atoms": 0.667, "formation_energy_eV_per_atom": -0.816, "structure_is_from": "the Materials Project"}, {"formula": "Ba2AuGe3", "space_group": "Fmmm", "share_of_atoms": 0.333, "formation_energy_eV_per_atom": -0.731, "structure_is_from": "OQMD"}], "energy_above_that_mixture_meV_per_atom": 46}, "structure": {"cell": {"a": 4.442, "b": 4.698, "c": 8.107}, "sites": [["Ba", "1a", 0, 0, 0], ["Ba", "1b", 0, 0.5, 0.4883], ["Au", "1c", 0.5, 0, 0.3318], ["Au", "1c", 0.5, 0, 0.6848], ["Au", "1d", 0.5, 0.5, 0.1352], ["Ge", "1d", 0.5, 0.5, 0.81]], "relaxed_in": "r²SCAN", "before_relaxation": {"source": "a calculated one from the Alexandria database", "space_group": "Pmm2", "cell": {"a": 4.453, "b": 4.761, "c": 8.219}, "sites": [["Ba", "1a", 0, 0, 0], ["Ba", "1b", 0, 0.5, 0.4896], ["Au", "1c", 0.5, 0, 0.3332], ["Au", "1c", 0.5, 0, 0.6841], ["Au", "1d", 0.5, 0.5, 0.136], ["Ge", "1d", 0.5, 0.5, 0.8119]]}}, "notes_on_the_results": {"notes": ["The relaxed crystal is itself among the listed phases, one from Alexandria.", "No lower state came from starting with parallel or opposed spins."]}, "run_times": {"relaxation_and_ground_state": ["The learned potential PET-MAD, first guess at the structure, which DFT may not use (6 atoms): 16 s on 4 vCPUs (AMD EPYC).", "r²SCAN single point, 12 runs: from 12 s (6 atoms, 192 k-points, light settings) to 90 s (12 atoms, 96 k-points, spin-polarised, light settings) on 4 vCPUs (AMD EPYC), summing to 7.2 min.", "r²SCAN single point (12 atoms, 128 k-points, spin-polarised, light settings): 14 s on 16 vCPUs (AMD EPYC).", "r²SCAN relaxation (6 atoms, 216 k-points, 6 steps): 28 s on 4 vCPUs (AMD EPYC).", "r²SCAN relaxation (6 atoms, 540 k-points, 5 steps): 17 s on 16 vCPUs (AMD EPYC).", "r²SCAN single point with band energies (6 atoms, 280 k-points, bands at 240 k-points): 12 s on 16 vCPUs (AMD EPYC).", "r²SCAN single point with density of states (6 atoms, 108 k-points, 864-point k-mesh for the density of states): 30 s on 4 vCPUs (AMD EPYC).", "r²SCAN+SOC single point with density of states (6 atoms, 108 k-points, 864-point k-mesh for the density of states): 28 s on 16 vCPUs (AMD EPYC).", "Together these used 53 vCPU-minutes."]}}